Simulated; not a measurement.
{"formula": "K2Cd(CN)4", "space_group": "Fd-3m", "property": "cell", "units": {"volume": "Å³ per atom", "a": "Å"}, "notes": ["A calculated cell leaves out zero-point and thermal expansion, unless its method names them.", "The starting structure is a calculated one from the Materials Project, with 22 atoms in the primitive cell.", "A method without structure_from relaxed the crystal itself. Its time sums all of its runs on this crystal, with any search of magnetic orders. A method with structure_from starts from that ground state, whose runs its time leaves out, and so does one with relaxed_again_from, which then relaxes the crystal by its own method. Runs on elements and free atoms, which many crystals share, are mostly left out too. Machines differ, so like runs' times can differ severalfold. K-points are counted before symmetry."], "calculated": {"the local density approximation": [{"method": "LDA", "program": "our DFT code", "values": {"volume": 22.01, "a": 12.465}, "vCPU_hours": 0.23, "longest_run": "Our DFT code, LDA relaxation (22 atoms, 3×3×3 k-mesh, 6 steps): 45 s on 4 vCPUs (Intel Xeon)"}], "GGAs": [{"method": "AM05", "program": "VASP 6.6.1", "values": {"volume": 24.92, "a": 12.992}}, {"method": "BLYP", "program": "our DFT code", "values": {"volume": 26.2, "a": 13.211}, "vCPU_hours": 0.19, "longest_run": "Our DFT code, BLYP single point with band energies (22 atoms, 16 k-points, bands at 18 k-points): 49 s on 4 vCPUs (Intel Xeon)"}, {"method": "PBE", "program": "our DFT code", "values": {"volume": 25.23, "a": 13.045}, "vCPU_hours": 0.2, "longest_run": "Our DFT code, PBE single point with band energies (22 atoms, 16 k-points, bands at 22 k-points): 55 s on 4 vCPUs (Intel Xeon)"}, {"method": "PBEsol", "program": "our DFT code", "values": {"volume": 23.91, "a": 12.814}, "vCPU_hours": 0.16, "longest_run": "Our DFT code, PBEsol single point with band energies (22 atoms, 16 k-points, bands at 18 k-points): 48 s on 4 vCPUs (Intel Xeon)"}, {"method": "revPBE", "program": "our DFT code", "values": {"volume": 27.07, "a": 13.356}, "vCPU_hours": 0.18, "longest_run": "Our DFT code, revPBE relaxation (22 atoms, 16 k-points, 6 steps): 44 s on 4 vCPUs (Intel Xeon)"}, {"method": "RPBE", "program": "our DFT code", "values": {"volume": 27.2, "a": 13.376}, "vCPU_hours": 0.21, "longest_run": "Our DFT code, RPBE single point with band energies (22 atoms, 16 k-points, bands at 22 k-points): 64 s on 4 vCPUs (Intel Xeon)"}], "GGAs with dispersion forces": [{"method": "BEEF-vdW", "program": "VASP 6.6.1", "values": {"volume": 25.6, "a": 13.11}}, {"method": "optB86b-vdW", "program": "VASP 6.6.1", "values": {"volume": 23.91, "a": 12.813}}, {"method": "optB88-vdW", "program": "VASP 6.6.1", "values": {"volume": 23.76, "a": 12.787}}, {"method": "PBE+D3", "program": "our DFT code", "values": {"volume": 24.28, "a": 12.88}, "vCPU_hours": 0.2, "longest_run": "Our DFT code, PBE+D3 single point with band energies (22 atoms, 16 k-points, bands at 22 k-points): 56 s on 4 vCPUs (Intel Xeon)"}, {"method": "rev-vdW-DF2", "program": "VASP 6.6.1", "values": {"volume": 24.05, "a": 12.84}}, {"method": "revPBE+D3", "program": "our DFT code", "values": {"volume": 25.23, "a": 13.046}, "vCPU_hours": 0.19, "longest_run": "Our DFT code, revPBE+D3 relaxation (22 atoms, 16 k-points, 6 steps): 40 s on 4 vCPUs (Intel Xeon)"}, {"method": "rVV10", "program": "VASP 6.6.1", "values": {"volume": 23.83, "a": 12.8}}, {"method": "vdW-DF-cx", "program": "VASP 6.6.1", "values": {"volume": 24.36, "a": 12.895}}, {"method": "vdW-DF2", "program": "VASP 6.6.1", "values": {"volume": 24.99, "a": 13.005}}, {"method": "vdW-DF3-opt2", "program": "VASP 6.6.1", "values": {"volume": 23.68, "a": 12.773}}], "meta-GGAs": [{"method": "LAK", "program": "VASP 6.6.1", "values": {"volume": 23.83, "a": 12.8}}, {"method": "MS2", "program": "VASP 6.6.1", "values": {"volume": 24.36, "a": 12.894}}, {"method": "revTPSS", "program": "VASP 6.6.1", "values": {"volume": 25.28, "a": 13.054}}, {"method": "r²SCAN", "program": "our DFT code", "values": {"volume": 24.21, "a": 12.868}, "vCPU_hours": 0.15, "longest_run": "Our DFT code, r²SCAN single point (22 atoms, 16 k-points, spin-polarised): 43 s on 4 vCPUs (Intel Xeon)"}, {"method": "r²SCAN", "program": "VASP 6.6.1", "values": {"volume": 24.19, "a": 12.864}}, {"method": "r²SCAN+D3", "program": "our DFT code", "values": {"volume": 23.79, "a": 12.792}, "vCPU_hours": 0.18, "longest_run": "Our DFT code, r²SCAN+D3 single point (22 atoms, 16 k-points, spin-polarised): 40 s on 4 vCPUs (Intel Xeon)"}, {"method": "r²SCAN+D4", "program": "our DFT code", "values": {"volume": 23.95, "a": 12.822}, "vCPU_hours": 0.27, "longest_run": "Our DFT code, r²SCAN+D4 single point with band energies (22 atoms, 16 k-points, bands at 18 k-points): 46 s on 4 vCPUs (Intel Xeon)"}, {"method": "r²SCAN+rVV10", "program": "our DFT code", "values": {"volume": 23.63, "a": 12.763}, "vCPU_hours": 0.19, "longest_run": "Our DFT code, r²SCAN+rVV10 single point (22 atoms, 16 k-points, spin-polarised): 44 s on 4 vCPUs (Intel Xeon)"}, {"method": "SCAN", "program": "VASP 6.6.1", "values": {"volume": 23.86, "a": 12.804}}], "hybrid functionals": [{"method": "B3LYP", "program": "our DFT code", "values": {"volume": 25.4, "a": 13.074}, "vCPU_hours": 0.34, "longest_run": "Our DFT code, r²SCAN single point (22 atoms, 16 k-points, spin-polarised): 43 s on 4 vCPUs (Intel Xeon)"}, {"method": "HSE06", "program": "our DFT code", "values": {"volume": 24.82, "a": 12.974}, "vCPU_hours": 0.4, "longest_run": "Our DFT code, r²SCAN single point (22 atoms, 16 k-points, spin-polarised): 43 s on 4 vCPUs (Intel Xeon)"}, {"method": "HSE06+D3", "program": "our DFT code", "values": {"volume": 23.73, "a": 12.782}, "vCPU_hours": 0.49, "longest_run": "Our DFT code, r²SCAN+rVV10 single point (22 atoms, 16 k-points, spin-polarised): 44 s on 4 vCPUs (Intel Xeon)"}, {"method": "HSEsol", "program": "our DFT code", "values": {"volume": 23.9, "a": 12.812}, "vCPU_hours": 0.71, "longest_run": "Our DFT code, HSEsol relaxation (22 atoms, 2×2×2 k-mesh, 3 steps): 71 s on 16 vCPUs (AMD EPYC)"}, {"method": "PBE0", "program": "our DFT code", "values": {"volume": 24.8, "a": 12.972}, "vCPU_hours": 0.36, "longest_run": "Our DFT code, r²SCAN single point (22 atoms, 16 k-points, spin-polarised): 43 s on 4 vCPUs (Intel Xeon)"}, {"method": "r²SCAN0", "program": "our DFT code", "values": {"volume": 24.14, "a": 12.855}, "vCPU_hours": 0.39, "longest_run": "Our DFT code, r²SCAN single point (22 atoms, 16 k-points, spin-polarised): 43 s on 4 vCPUs (Intel Xeon)"}, {"method": "r²SCANh", "program": "our DFT code", "values": {"volume": 24.19, "a": 12.864}, "vCPU_hours": 0.38, "longest_run": "Our DFT code, r²SCAN single point (22 atoms, 16 k-points, spin-polarised): 43 s on 4 vCPUs (Intel Xeon)"}]}, "without_a_value": [{"methods": ["OFR2 in VASP"], "why": "Our set-up doesn't run it."}]}